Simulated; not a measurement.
{"formula": "La3Rh4Sn4", "space_group": "Immm", "property": "Mössbauer parameters", "of": {"nucleus": "119Sn"}, "method": {"name": "r²SCAN", "program": "dft", "known_error": "In our tests its isomer shifts missed 27 measured ones by 0.12 mm/s on average, and its splittings were typically a quarter off, and too large for tin(II)."}, "notes": ["The parameters are for atoms at rest. Velocities are for the γ ray of 23.87 keV. The splitting has the sign of eQVzz, for the excited level's tabulated quadrupole moment Q of −132 mb (Stone, IAEA, INDC(NDS)-0833, 2021).", "The isomer shift is against CaSnO₃ or SnO₂, from the density at the nucleus by a straight line that is fitted to the measured shifts of 27 sites. How well it ranks similar crystals hasn't been tested.", "Spin–orbit coupling is left out, which can move the gradients at and beside Sn. In our tests it moved some heavy elements' by next to nothing, and Bi's in Bi₂Se₃ by over half."], "caution": "The crystal's structure or ground state is in some doubt; see the notes after the results.", "values": {"sites": {"Sn": {"isomer_shift_mm_per_s": 1.73, "quadrupole_splitting_mm_per_s": -0.81, "Vzz_1e21_V_per_m2": 9.59, "asymmetry": 0.37, "Vzz_axis": "at 57° to its shortest bond (to Rh)"}}}, "structure": {"cell": {"a": 4.228, "b": 7.743, "c": 15.042}, "sites": [["La", "2a", 0, 0, 0], ["La", "4j", 0.5, 0, 0.3852], ["Rh", "4h", 0, 0.212, 0.5], ["Rh", "4i", 0, 0, 0.2217], ["Sn", "8l", 0, 0.3013, 0.3259]], "relaxed_in": "r²SCAN", "starting_structure": "a calculated one from the Alexandria database"}, "ground_state": {"method": "r²SCAN", "program": "dft", "energy_above_hull_meV_per_atom": 44, "magnetic_order": "none"}, "notes_on_the_results": {"notes": ["By Löwdin's projections, Sn's valence shell holds 1.33 s and 2.73 p electrons, of which the p orbital along the axis of Vzz holds 0.85 electrons, and the two across it 0.94 each on average. These counts move charge from anions to cations, so they compare only between sites with like neighbours, and to about 0.03 electron. In our tests an imbalance of under 0.2 electron followed the gradient poorly. In a few test crystals an s electron was worth about +3.6 mm/s of shift, and a p electron −0.4.", "The remaining notes are on the crystal's structure and ground state.", "Learned potentials relaxed some other structures of this formula and put them higher, and DFT didn't calculate them, so one may still be lower."]}, "run_times": {"this_property": ["r²SCAN single point with electric field gradients (11 atoms, 960 k-points): 21 s on 16 vCPUs (AMD EPYC).", "r²SCAN single point with electric field gradients (11 atoms, 384 k-points): 39 s on 4 vCPUs (AMD EPYC).", "r²SCAN single point (11 atoms, 384 k-points): 53 s on 4 vCPUs (AMD EPYC).", "Together these used 12 vCPU-minutes."]}}